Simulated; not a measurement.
{"formula": "Rb2AgPbF6", "space_group": "Fm-3m", "property": "optical response and colour of a metal", "method": {"name": "r²SCAN", "program": "dft", "known_error": "In our tests on 21 metals, its reflectance near 633 nm missed the measured one by 4 percentage points in the median, but by 19 to 28 in copper, TiN and AuAl₂, and in an earlier test by 38 in VN."}, "notes": ["The spectrum is that of independent particles, without local fields or spin–orbit coupling. The free electrons' damping isn't calculated, but taken as 0.1 eV. The transitions between bands are smeared by 0.1 eV, and their lifetimes, which would smooth peaks and dips, are left out.", "A reflectance is a flat surface's at normal incidence, and the colour is that of its mirror reflection in daylight. They and ε are means over polarisations. The film is free-standing and has that mean ε, and the sunlight is AM1.5G. The sphere is far smaller than the wavelength, and a value for a range is a mean over photon energy. The dip is the lowest clear local minimum from 390 to 750 nm, and its place is only rough.", "The lowest plasmon is taken as the first energy at which ε₁ rises through zero with an ε₂ under 2, or under 5 if that zero is sharp. The strongest peak of energy loss can lie far higher."], "caution": "The crystal's structure or ground state is in some doubt; see the notes after the results.", "values": {"unscreened_plasma_energy_of_free_electrons_eV": 2.34, "lowest_plasmon_eV": 1.91, "interband_onset_eV": 0.71, "width_of_clear_window_above_plasmon_eV": 2.4, "reflectance_percent": {"450 nm": 1, "550 nm": 0, "633 nm": 19, "650 nm": 40}, "permittivity_at_633_nm": {"ε1": 0.14, "ε2": 0.14}, "dip_in_reflectance": {"wavelength_nm": 520, "reflectance_percent": 0}, "interband_ε2": {"0.5 eV": 0.02, "0.75 eV": 1.6, "1 eV": 8.8, "1.25 eV": 5.7, "1.5 eV": 0.04, "2 eV": 0.06, "3 eV": 0.0, "5 eV": 0.47}, "colour_CIELAB": {"L*": 21, "a*": 49, "b*": 21, "C*": 54}, "sunlight_absorbed_by_an_opaque_piece_percent": 58, "daylight_through_a_10_nm_film_percent": 99, "absorption_of_a_small_sphere_in_water_um2_per_um3": {"400 to 700 nm": 1.1, "700 to 1350 nm": 35}, "mean_interband_ε2_from_800_to_2500_nm": 3.7}, "structure": {"cell": {"a": 9.11}, "sites": [["Rb", "8c", 0.25, 0.25, 0.25], ["Ag", "4a", 0, 0, 0], ["Pb", "4b", 0.5, 0.5, 0.5], ["F", "24e", 0.2489, 0, 0]], "relaxed_in": "r²SCAN", "starting_structure": "a calculated one from the Open Quantum Materials Database"}, "ground_state": {"method": "r²SCAN", "program": "dft", "energy_above_hull_meV_per_atom": 31, "magnetic_order": "none"}, "notes_on_the_results": {"notes": ["The mean ε₁ first rises through zero at 0.79 eV, but with an ε₂ of 3.5 that is too damped to count as a plasmon. With such a loss a zero counts only if its width is under a fifth of its energy, and this one's width is 0.22 eV, which depends on the assumed damping. The lowest zero that is sharp, or has little loss, is the plasmon at 1.91 eV.", "Up to 8 eV, the mean ε₂ of the transitions between bands has local peaks of 9.0 at 1.1 eV, 1.3 at 4.4 eV and 2.0 at 5.9 eV. It first reaches 1 at 0.71 eV. It stays under 1 from the plasmon up to 4.32 eV, which is a clear window of 2.40 eV.", "Between 0.5 and 5 eV, a small sphere of it in water absorbs with its most prominent peak at 1.46 eV, where its cross-section for each volume is 430 μm² per μm³ and ε is −3.4 + 0.32i. The sphere's plasmon needs ε₁ near −3.5 and a small ε₂.", "The remaining notes are on the crystal's structure and ground state.", "In our runs, under 1% of the halogen-rich crystals that began from a measured structure were metals without moments. So the real crystal may distort, split its valences or take moments, and have a gap, though HSE06 seldom opened one in such a metal's own structure."]}, "run_times": {"this_property": ["r²SCAN single point with independent-particle optics (10 atoms, 7×7×7 k-mesh, 103 bands, k·p interpolation between the k-points): 19 s on 4 vCPUs (AMD EPYC)."]}}